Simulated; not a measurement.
{"material": "amorphous SiO₂/largely crystalline HfO₂ with an oxide layer of 50% Ga and 50% Sn", "family": "dipole layers between amorphous silica and largely crystalline hafnia", "design": {"dopant": "Sn", "codopant": "Ga", "share": 50}, "added_cations_1e14_per_cm2": {"Ga": 3.63, "Sn": 3.63}, "method": "Learned potentials made this structure. NEP89 quenched the two films, and PET-MAD relaxed them, and then, with every mass set to 25 u, melted the middle of the stack at 5000 K, held it at 3200 K for 4.5 ps, cooled it to 1400 K in 9 ps and then to 100 K, and relaxed it. r²SCAN at 500 eV (PAW, Γ point, dipole correction) then relaxed it for up to 12 steps, towards 0.12 eV/Å. Atoms tagged 0 stayed where the potentials put them, and those tagged 2 moved as one body. The undoped stacks' and crystalline oxides' values were calculated beforehand in the DFT code, with the same PAW files. A threshold shift is the vacuum step of a blank, which is the same stack with a layer of HfO₂, less this stack's.", "check_against_measurements": "This method missed its check: for six elements, differences between mean shifts were 0.32 V off, where 0.25 was allowed and predicting no change gives 0.44. That supports a large change's direction, and not its size. The other quantities are unchecked. No measured shift was compared for Ga. No measured shift was compared for Sn.", "limits": "There is no silicon channel, gate metal or fixed charge, and the layer was put at the interface by hand. The potentials have no explicit long-range electrostatics. PET-MAD's energies favour large dipoles more than r²SCAN's do, so it probably exaggerates differences between layers. The slab's free faces can set its gap. The melt's height is fixed by an assumed volume for each oxide, which the added thickness mostly repeats.", "note": "This is one small glass. Its step scatters from glass to glass by 0.6 to 1.2 V, depending on the layer, so only the mean of many is a prediction. A state's shares are as the DFT code divides it among the atoms, and another division would give other shares.", "zero_of_the_shifts": "The blank only adds HfO₂ to HfO₂, which should shift nothing, yet its vacuum step lies 0.26 ± 0.05 V from that of the stack with no layer, for an unknown cause. So the zero of these shifts is unsure by about that much, and those from the blank were mostly more negative than the measured ones.", "threshold_shift_of_all_cells_V": {"mean": 0.035, "standard_error": 0.071, "cells": 122, "mean_from_the_stack_with_no_layer": 0.296}, "r2SCAN": {"vacuum_step_hafnia_less_silica_eV": -1.627, "slab_gap_eV": 2.798, "highest_filled_state_shares": {"O": 0.95, "Si": 0.0, "Hf": 0.05, "Sn": 0.0, "Ga": 0.0}, "lowest_empty_state_shares": {"O": 0.56, "Si": 0.02, "Hf": 0.07, "Sn": 0.29, "Ga": 0.07}, "threshold_shift_V": 0.611, "largest_force_left_eV_per_angstrom": 0.115, "dopants": {"Ga": {"effective_coordination_number": 3.77, "oxygen_bond_angstrom": 1.854, "share_of_its_oxygens_on_Si": 0.36, "share_of_its_oxygens_on_Hf": 0.45}, "Sn": {"effective_coordination_number": 4.86, "oxygen_bond_angstrom": 2.034, "share_of_its_oxygens_on_Si": 0.58, "share_of_its_oxygens_on_Hf": 0.37}}, "Si_O_Si_bridges": 39, "oxygens_on_one_Si": 18, "O_O_bonds": 0}, "structure_from_the_learned_potentials": {"cell_angstrom": [10.5, 10.5, 29.0], "elements": "O Si O O O Si Si Si Si O O Si O O O O Si O O O O O O Si O Si O O O O O Si O O O O Si O O Si O O Si O Si Si O O O Si Si Si Si O Si Si O Si O O O Si Si O O O O O O O O O O Hf O O O Hf Hf Hf O O O Hf O O O O Hf Hf Hf Hf O Hf Hf O O O O O Hf Hf O O O Hf Hf Hf O O O O O O O Hf O O O O O O O Hf O O Hf Hf Hf O O Hf O O O O Hf O O O O O O Hf Sn O O O O O O O O Sn O O Ga Ga O O Ga Sn O Ga O Sn", "tags": "1001110111111100000110001101011101111010101110000101000111010000011100012222111221212111111121221122212122212222111211122112121221112211221122121111111111111111111111", "positions_angstrom": [[3.567, 0.074, 9.839], [4.524, 10.298, 5.77], [1.972, 4.996, 6.316], [4.977, 7.694, 13.687], [1.847, 3.085, 10.246], [2.494, 0.608, 12.927], [3.104, 3.962, 6.886], [9.785, 6.263, 11.954], [6.226, 7.773, 9.981], [1.035, 8.34, 10.296], [5.073, 7.087, 10.817], [1.335, 8.346, 11.906], [3.66, 1.294, 12.028], [7.2, 4.475, 10.749], [4.598, 0.019, 7.408], [3.506, 0.895, 5.107], [0.924, 6.164, 6.781], [7.426, 4.479, 6.163], [9.435, 8.549, 8.48], [8.296, 6.015, 12.569], [7.226, 8.74, 10.867], [1.912, 10.171, 6.712], [0.801, 6.593, 8.35], [9.848, 1.529, 6.114], [0.15, 4.91, 12.214], [7.354, 2.796, 14.615], [3.828, 8.836, 5.546], [7.502, 3.53, 13.189], [4.62, 3.964, 6.219], [1.59, 9.915, 12.296], [3.282, 4.906, 11.042], [10.451, 7.554, 9.339], [3.237, 8.404, 8.065], [5.955, 2.223, 15.116], [3.182, 3.376, 16.007], [7.938, 9.016, 14.602], [4.462, 1.196, 10.622], [7.57, 10.186, 7.363], [5.717, 5.245, 12.903], [2.565, 8.672, 6.59], [8.15, 0.402, 12.091], [9.697, 3.078, 6.521], [7.156, 4.847, 12.327], [2.633, 7.552, 12.5], [2.393, 4.461, 15.094], [2.15, 1.126, 5.99], [9.974, 0.565, 7.427], [9.91, 5.659, 6.397], [6.497, 2.114, 6.75], [3.262, 3.821, 9.797], [7.138, 0.727, 6.18], [7.409, 10.366, 10.795], [8.919, 4.444, 6.869], [8.658, 4.427, 8.488], [4.135, 9.626, 8.693], [7.273, 4.977, 9.213], [5.523, 8.879, 9.05], [6.967, 5.071, 16.451], [6.092, 4.233, 8.365], [2.332, 8.869, 15.794], [2.488, 2.455, 6.886], [8.942, 10.105, 8.246], [6.124, 3.7, 6.822], [1.508, 7.546, 6.107], [8.492, 1.073, 5.335], [7.046, 6.603, 9.174], [8.488, 0.249, 9.647], [9.628, 6.586, 10.36], [3.309, 4.565, 8.351], [6.03, 0.002, 5.234], [0.724, 1.404, 5.257], [4.402, 2.658, 9.923], [3.584, 2.778, 22.075], [5.334, 3.895, 22.356], [0.087, 5.305, 21.875], [5.327, 5.266, 23.825], [10.267, 10.409, 14.592], [8.94, 7.963, 18.832], [6.895, 5.59, 19.773], [7.087, 1.312, 23.466], [7.084, 0.055, 21.884], [8.841, 1.352, 19.456], [1.833, 0.016, 23.838], [7.106, 1.931, 20.094], [7.081, 8.029, 22.067], [5.515, 3.93, 20.256], [6.962, 7.359, 18.706], [5.269, 8.631, 15.986], [9.534, 9.255, 16.111], [1.764, 3.018, 17.824], [1.685, 7.087, 16.941], [0.118, 1.93, 15.118], [3.572, 5.306, 21.875], [0.462, 5.519, 19.72], [8.837, 3.894, 22.359], [8.83, 5.268, 23.826], [9.667, 1.902, 16.812], [5.118, 9.318, 19.658], [8.839, 0.016, 23.836], [5.334, 0.017, 23.839], [5.331, 9.147, 22.366], [3.57, 4.852, 19.653], [3.581, 0.054, 21.882], [1.786, 9.309, 20.225], [0.086, 2.779, 22.077], [3.577, 6.557, 23.46], [1.834, 3.896, 22.363], [0.186, 0.087, 19.666], [0.086, 0.056, 21.878], [0.08, 8.03, 22.07], [5.338, 2.459, 23.886], [1.826, 7.709, 23.89], [2.149, 5.196, 18.022], [4.883, 6.408, 19.737], [5.463, 4.594, 16.692], [3.585, 1.309, 23.466], [8.546, 1.692, 14.479], [9.017, 9.236, 20.276], [2.194, 6.522, 20.18], [1.837, 2.458, 23.893], [5.332, 7.706, 23.888], [8.186, 3.674, 20.089], [7.845, 9.194, 17.35], [7.079, 6.559, 23.455], [8.896, 6.269, 19.999], [7.077, 5.305, 21.871], [3.383, 8.083, 19.78], [8.832, 9.147, 22.362], [0.086, 1.308, 23.466], [7.694, 4.98, 17.922], [1.259, 1.542, 19.022], [8.714, 3.102, 18.002], [7.088, 2.78, 22.072], [8.827, 7.709, 23.887], [5.987, 0.68, 10.691], [1.813, 3.968, 20.285], [1.83, 9.147, 22.363], [3.58, 8.03, 22.076], [10.429, 4.016, 18.371], [3.688, 3.087, 18.487], [1.831, 5.267, 23.837], [8.835, 2.459, 23.893], [3.275, 7.921, 17.886], [0.08, 6.561, 23.46], [4.166, 6.27, 12.314], [7.198, 6.402, 15.624], [0.236, 7.036, 18.433], [6.641, 2.248, 18.191], [0.018, 7.608, 12.573], [10.401, 7.596, 15.988], [7.9, 3.813, 15.829], [0.866, 3.833, 15.217], [3.33, 0.006, 14.209], [5.879, 8.878, 17.867], [1.464, 1.909, 13.213], [10.32, 9.573, 17.955], [3.716, 8.571, 14.655], [8.585, 10.468, 13.698], [4.416, 0.644, 17.043], [2.888, 4.502, 13.512], [6.517, 7.848, 14.806], [4.958, 2.624, 16.884], [1.619, 1.353, 16.317], [2.935, 0.134, 16.143], [2.487, 6.027, 15.46], [1.702, 3.735, 12.109]]}, "structure_after_r2SCAN": {"cell_angstrom": [10.5, 10.5, 29.0], "elements": "O Si O O O Si Si Si Si O O Si O O O O Si O O O O O O Si O Si O O O O O Si O O O O Si O O Si O O Si O Si Si O O O Si Si Si Si O Si Si O Si O O O Si Si O O O O O O O O O O Hf O O O Hf Hf Hf O O O Hf O O O O Hf Hf Hf Hf O Hf Hf O O O O O Hf Hf O O O Hf Hf Hf O O O O O O O Hf O O O O O O O Hf O O Hf Hf Hf O O Hf O O O O Hf O O O O O O Hf Sn O O O O O O O O Sn O O Ga Ga O O Ga Sn O Ga O Sn", "tags": "1001110111111100000110001101011101111010101110000101000111010000011100012222111221212111111121221122212122212222111211122112121221112211221122121111111111111111111111", "positions_angstrom": [[3.566, 0.081, 9.831], [4.524, 10.298, 5.77], [1.972, 4.996, 6.316], [4.936, 7.749, 13.796], [1.835, 3.143, 10.291], [2.49, 0.668, 12.942], [3.104, 3.962, 6.886], [9.796, 6.311, 11.965], [6.22, 7.788, 9.996], [1.036, 8.378, 10.297], [5.051, 7.161, 10.861], [1.334, 8.399, 11.91], [3.673, 1.301, 12.03], [7.215, 4.476, 10.773], [4.598, 0.019, 7.408], [3.506, 0.895, 5.107], [0.924, 6.164, 6.781], [7.426, 4.479, 6.163], [9.435, 8.549, 8.48], [8.302, 6.071, 12.565], [7.228, 8.758, 10.86], [1.912, 10.171, 6.712], [0.801, 6.593, 8.35], [9.848, 1.529, 6.114], [0.168, 4.966, 12.242], [7.319, 2.926, 14.704], [3.828, 8.836, 5.546], [7.506, 3.628, 13.267], [4.62, 3.964, 6.219], [1.587, 9.968, 12.316], [3.315, 4.933, 11.066], [10.464, 7.569, 9.343], [3.237, 8.404, 8.065], [5.903, 2.396, 15.206], [3.168, 3.524, 16.079], [7.871, 9.164, 14.721], [4.459, 1.207, 10.612], [7.57, 10.186, 7.363], [5.721, 5.311, 12.911], [2.565, 8.672, 6.59], [8.093, 0.411, 12.142], [9.697, 3.078, 6.521], [7.163, 4.906, 12.344], [2.627, 7.603, 12.499], [2.372, 4.59, 15.157], [2.15, 1.126, 5.99], [9.974, 0.565, 7.427], [9.91, 5.659, 6.397], [6.497, 2.114, 6.75], [3.255, 3.848, 9.814], [7.138, 0.727, 6.18], [7.41, 10.384, 10.809], [8.919, 4.444, 6.869], [8.658, 4.427, 8.488], [4.135, 9.626, 8.693], [7.273, 4.968, 9.228], [5.521, 8.87, 9.033], [6.965, 5.198, 16.566], [6.092, 4.233, 8.365], [2.314, 8.985, 15.872], [2.488, 2.455, 6.886], [8.942, 10.105, 8.246], [6.124, 3.7, 6.822], [1.508, 7.546, 6.107], [8.492, 1.073, 5.335], [7.024, 6.59, 9.214], [8.493, 0.254, 9.655], [9.645, 6.608, 10.366], [3.309, 4.565, 8.351], [6.03, 0.002, 5.234], [0.724, 1.404, 5.257], [4.382, 2.669, 9.92], [3.52, 2.966, 22.204], [5.27, 4.083, 22.485], [0.023, 5.493, 22.003], [5.263, 5.454, 23.954], [10.224, 10.529, 14.664], [8.885, 8.134, 18.944], [6.86, 5.738, 19.878], [7.022, 1.5, 23.594], [7.02, 0.243, 22.013], [8.767, 1.534, 19.57], [1.769, 0.203, 23.966], [7.027, 2.135, 20.218], [7.017, 8.217, 22.196], [5.472, 4.066, 20.379], [6.908, 7.499, 18.794], [5.23, 8.738, 16.097], [9.467, 9.442, 16.226], [1.716, 3.153, 17.919], [1.628, 7.225, 17.038], [0.1, 2.05, 15.173], [3.508, 5.494, 22.003], [0.391, 5.675, 19.832], [8.773, 4.081, 22.488], [8.766, 5.456, 23.955], [9.679, 2.056, 16.881], [5.058, 9.483, 19.76], [8.775, 0.204, 23.965], [5.27, 0.204, 23.968], [5.267, 9.334, 22.495], [3.511, 5.004, 19.756], [3.517, 0.242, 22.011], [1.721, 9.481, 20.356], [0.022, 2.966, 22.206], [3.513, 6.745, 23.589], [1.77, 4.084, 22.492], [0.128, 0.243, 19.789], [0.022, 0.244, 22.007], [0.016, 8.218, 22.198], [5.274, 2.646, 24.014], [1.762, 7.897, 24.018], [2.1, 5.343, 18.13], [4.818, 6.554, 19.854], [5.457, 4.74, 16.829], [3.521, 1.497, 23.594], [8.489, 1.794, 14.578], [8.958, 9.396, 20.398], [2.131, 6.68, 20.276], [1.773, 2.646, 24.022], [5.268, 7.894, 24.016], [8.135, 3.849, 20.215], [7.775, 9.394, 17.49], [7.015, 6.747, 23.584], [8.837, 6.438, 20.121], [7.013, 5.492, 21.999], [3.315, 8.243, 19.908], [8.768, 9.334, 22.491], [0.022, 1.495, 23.595], [7.7, 5.108, 18.031], [1.196, 1.681, 19.102], [8.7, 3.207, 18.108], [7.024, 2.968, 22.201], [8.763, 7.896, 24.015], [5.986, 0.694, 10.676], [1.76, 4.135, 20.412], [1.766, 9.334, 22.492], [3.515, 8.217, 22.204], [10.398, 4.141, 18.495], [3.635, 3.23, 18.579], [1.767, 5.454, 23.965], [8.771, 2.647, 24.021], [3.17, 8.089, 18.016], [0.016, 6.748, 23.588], [4.163, 6.333, 12.362], [7.192, 6.53, 15.735], [0.17, 7.171, 18.532], [6.598, 2.417, 18.3], [0.015, 7.665, 12.572], [10.336, 7.792, 16.105], [7.875, 3.936, 15.92], [0.851, 3.942, 15.248], [3.303, 0.085, 14.251], [5.824, 9.037, 17.979], [1.49, 1.989, 13.234], [10.254, 9.727, 18.088], [3.702, 8.677, 14.749], [8.532, 10.591, 13.778], [4.395, 0.79, 17.102], [2.875, 4.64, 13.569], [6.479, 7.96, 14.92], [4.927, 2.777, 16.986], [1.598, 1.478, 16.369], [2.918, 0.262, 16.197], [2.422, 6.151, 15.552], [1.733, 3.812, 12.148]]}, "run_times": ["melt and quench of 2 cells with the learned potential PET-MAD, 64 runs (166 atoms): 2,485 to 5,979 s each on 4 vCPUs (AMD EPYC, Intel Xeon).", "r²SCAN relaxation, 128 runs (166 atoms): 150 to 1,558 s each on 16 vCPUs (AMD EPYC, Intel Xeon).", "HSE06 single point, 4 runs (166 atoms): 434 to 637 s each on 16 vCPUs (AMD EPYC)."]}